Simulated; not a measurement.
{"title": "A matched pair for the selective deposition of Mo: Mo(CO)₆, with pyridine as the inhibitor, on W(110) and on Si₃N₄", "precursor": "Mo(CO)₆ [hexacarbonylmolybdenum]", "inhibitor": "pyridine", "co-reactant": "H₂ [hydrogen]", "series": ["Selective deposition: each precursor, after pyridine, on two surfaces. The first is bare W(110), and the second is amorphous Si₃N₄ with 4.3 NH₂ and 4.3 NH per nm²", "Selective deposition: Mo(CO)₆ [hexacarbonylmolybdenum], after each inhibitor, on two surfaces. The first is bare W(110), and the second is amorphous Si₃N₄ with 4.3 NH₂ and 4.3 NH per nm²"], "method": "Plane-wave PAW DFT, on periodic slabs. Learned potentials quenched any glass and proposed the poses and paths, and r²SCAN+rVV10 refined the lowest, so it gives the structures, bond lengths and charges. The other functionals' energies are single points on those structures, with hybrids only where the slab has a gap. A lower pose or path may exist, and only a few sorts of first reaction were searched. On a layer those were up to three sorts at what is left of the surface, and one attack on the inhibitor.", "known_errors": "Such calculations failed our test of whether they predict a measured selectivity. A kinetic rule, which we fixed beforehand, turned their energies into a call of growth on one surface, on the other, or with no selectivity. It was right for 22 of 50 published cases (44%), where always saying “no selectivity” is right for 25. Of the 25 selective cases it got 6 and had 3 backwards, and it called 9 of the other 25 selective. Where all the functionals agreed it was right for 19 of 38. On 24 further cases it got 11, as does that same guess. This tests the slabs, the energies and that rule together, and says nothing of any one energy's accuracy. The simpler comparisons of rates that are given here weren't tested themselves, and neither they nor the methods' agreement should be read as a forecast of whether or where a film grows. Each surface is one small, ideal patch, which is taken to stay as it is. A rate is that of the most reactive site that was found, however scarce, so a face with few such sites can seem as reactive as one with many. Steps, grain boundaries, dirt, later reactions, the precursor's decomposition in the gas and the growth of nuclei are left out, so a ratio of first steps' rates isn't a film's selectivity. This method's transition states missed our check against measurements: r²SCAN+rVV10 put 18 of 19, mostly of small molecules on silicon and metals, lower against the gas than experiments do, and was off by 0.38 eV on average (76% of their mean size, or 3.7 decades in a rate at 250 °C), and rev-vdW-DF2 by 0.30 eV (59%). A second check judged r²SCAN+rVV10's mean errors by pass marks that we fixed beforehand. Its measurements are mostly of small molecules, and its desorptions mostly of weakly bound ones, near 200 K. The 55 free-energy barriers to desorption from metals were 22% off, mostly too high, which passes, but is no better than guessing one value for all (rev-vdW-DF2 was 30% off, mostly too low, and misses). Without Au and Ag r²SCAN+rVV10's error is 32%, which would miss. The 31 on bare oxides and graphite were 18% off, which passes (rev-vdW-DF2 was 29% off, and misses). The 20 prefactors of desorption were 1.5 decades off, mostly too high, which only just passes, but is no better than guessing one value for all. The 16 free-energy barriers to a first reaction on metals were 26% off, mostly too low, which misses (rev-vdW-DF2 was 26% off, mostly too low, and misses). The 14 free-energy barriers to a layer's decomposition on metals were 51% off, mostly too high, which misses, and is no better than guessing one value for all (rev-vdW-DF2 was 50% off, and misses). The worst was four times too high, in a perfect layer that left its fragments no free site, and 3 more layers gave no value. The 10 chances that a precursor reacts at a collision were 4.2 decades off, too high in 8, which misses, and is no better than guessing one value for all (rev-vdW-DF2 was 4.0 decades off, too high in 8, and misses). About half of those references are our estimates from the dose that saturates a face, whereas the calculation is for its best site. The 12 chances that H₂ or CH₄ reacts at a collision with a metal were 1.6 decades off, too high in 12, which passes (rev-vdW-DF2 was 1.0 decades off, too high in 10, and passes). The 43 full layers' densities were 27% off, which misses. On metals the outcome was right for 42 of 43 molecules that react on heating, and 18 of 27 that leave whole, which misses. Another 5 of its slowest cases hadn't ended. No rate was checked for a precursor of Mo, Ru or Hf, on a native oxide, or for any precursor on a layer. The Si₃N₄ slab isn't in its lowest form. The values here count from the slab as it was prepared, unless they say otherwise.", "definitions": "Energies are electronic ones, in eV, with no zero-point term. A binding energy, a top and a reaction energy count from the surface and the molecule apart, and are negative where they lie lower. A reaction's top is its highest saddle, or what stands in for one, and its products may lie higher still. Its barrier is that top above the whole molecule's bound state, as it's given. No barrier was searched between that state and the gas or a path's start, so the desorption barrier is taken as the binding's size. A reaction's values are those of the site where its path was followed, and its product may lie lower at another. A table of the fastest reaction's rates takes each method's own fastest at each temperature. But on a layer each reaction's way in from the gas was followed too, and gives the top where it's the harder step. A layer's loss counts from the intact layer, with any co-reactant apart. It's that of one of the better-held molecules, so a weaker one may go sooner, and the last ones later. A method that has no value for it is given r²SCAN+rVV10's in the fates. Those and the uptakes are a freshly dosed layer's, before any co-reactant. A star marks what is bound to the surface, and ·H a molecule or ligand that has taken up a hydrogen.", "rates": {"about": "Rates are by transition-state theory, from each named method's energies on r²SCAN+rVV10's structures, with a value for each temperature. The spread is the range of the methods' logarithms. rev-vdW-DF2 and optB88-vdW are close kin, so their agreement shows little. Gases are ideal, with their translation, rigid rotation, symmetry number and spin. Calculated vibrations are r²SCAN+rVV10's harmonic ones, of the whole molecule and of the surface's light atoms that it engages. A small imaginary one counts as real, and any under 50 cm⁻¹ is raised to that. Estimated vibrations come from a rule of ours, which turns a gas's rigid motions into soft vibrations and is fitted to calculated ones, so their prefactors are only typical ones. On 919 calculated states, most of them outside that fit, it misses the free energy's thermal part by 12% on average (about 13-fold in a rate at 280 °C), and by far more with bulky ligands, so it's shifted to match a like calculated state where there is one. For a bulky precursor that is bonded or reacting on an insulator's layer, that shift instead comes from fits of ours to how tightly its structure is held, made on about 4,000 calculated states. With each face left out in turn, they miss those states' thermal part by 5% on average (about threefold in a rate at 250 °C). They're less sure in the most crowded states, and at a top that is no saddle. On a conductor's layer the same fits are used, and are less sure, since they were made on insulators. They're corrected there by half of their mean miss on the clean face, for that precursor or else for others. Every site is taken to cover 0.2 nm², to match the calculated one, to ignore its neighbours and to trap each molecule that strikes it while it's empty. Desorption follows from that by detailed balance. “At once” marks a constant over kT/h, about 10¹³ s⁻¹, where this theory fails and no spread is given. A reaction's rate is how fast an unreacted site is converted for good, if that were its only reaction. A product can fall back until its by-product leaves, or until a further step uses it up, which is assumed to take a second. Only the time that a site spends unreacted is counted, so a rate can exceed that step's. A layer's group that leaves as a molecule counts as lost only once it's in the gas. An H atom that splits off an arriving molecule on a metal is assumed not to return. The rate includes the wait for a molecule, so it can't exceed the collisions, and methods that all reach that limit may still differ on the barrier. Tunnelling, other conformers and a weakly bound molecule's free gliding are left out, so the spread isn't the whole error. These are single steps on an ideal face, and not rates of growth.", "celsius": [150, 250, 350], "pressures_Pa": {"precursor": 10, "inhibitor": 100, "co-reactant": 100}}, "surfaces": {"W(110)": {"is": "bare W(110)", "work_function_eV": {"r²SCAN+rVV10": 4.99}}, "Si₃N₄": {"is": "amorphous Si₃N₄ with 4.3 NH₂ and 4.3 NH per nm²", "note": "This is one patch of 1.2 nm² of one glass, whose sites differ from each other and from other patches'. Its top has tetrahedra that share an edge, which may be unusually reactive.", "slab's_band_edges_from_the_vacuum_eV": {"r²SCAN+rVV10": {"highest_filled": -4.53, "lowest_empty": -0.76}, "HSE06-D3(BJ)": {"highest_filled": -5.15, "lowest_empty": -0.75}}}}, "precursor_on_the_clean_surfaces": {"W(110)": {"cell": "1.13 nm², 64 atoms before the gas, 3×3 k-points and 540 eV", "doubts": ["Some of these results are doubtful; see the notes after them."], "whole_molecule": {"held_by": "8 bonds between its C and the face's W, 4 bonds between its Mo and the face's W and 4 bonds between its O and the face's W", "shortest_distances_Å": {"its C to the face's W": 2.01, "its Mo to the face's W": 2.74, "its O to the face's W": 2.05}, "its_most_stretched_bond": "Mo–C, by 27%", "bader_charge_of_the_bound_molecule_e": -3.26, "binding_energy_eV": {"r²SCAN+rVV10": -5.52, "rev-vdW-DF2": -4.76, "optB88-vdW": -4.43, "spread": "1.09 eV (20%)"}, "vibrations": "calculated", "desorption": {"log10_prefactor_per_second_at_250_C": 19.9, "log10_rate_constant_per_second": {"r²SCAN+rVV10": [-46.4, -33.7, -25.1], "rev-vdW-DF2": [-37.3, -26.3, -18.9], "optB88-vdW": [-33.3, -23.1, -16.2], "spread": [13.1, 10.6, 8.9]}}}, "fastest_reaction_by_r²SCAN+rVV10_at_250_C": {"equation": "Mo(CO)₆ → Mo(CO)₅* + CO*", "doubts": ["Some of these results are doubtful; see the notes after them."], "sort": "scission of its Mo–CO bond", "lengths_at_its_top_Å": {"Mo–C, parting": 2.58}, "bader_charge_of_the_gas's_atoms_at_its_end_e": -3.26, "barrier_eV": "Its top lies below the bound state that is given.", "top_eV": {"r²SCAN+rVV10": -5.6, "rev-vdW-DF2": -4.84, "optB88-vdW": -4.5, "spread": "1.10 eV (20%)"}, "reaction_energy_eV": {"r²SCAN+rVV10": -6.22, "rev-vdW-DF2": -5.41, "optB88-vdW": -5.06, "spread": "1.16 eV (19%)"}, "vibrations": "calculated and estimated", "notes_on_the_results": {"doubts": ["A constrained structure stands in for its transition state, so its rate is rough.", "Its reaction energy is that of a lower form of the product, to which no way was calculated."]}}, "log10_rate_of_the_fastest_reaction_per_site_per_second": {"r²SCAN+rVV10": [4.2, 4.2, 4.1], "rev-vdW-DF2": [4.2, 4.1, 4.1], "optB88-vdW": [4.2, 4.1, 4.1], "spread": [0.0, 0.1, 0.0]}, "notes_on_the_results": {"doubts": ["The bound molecule has a bond far longer than in the gas (Mo–C, by 27%), so it's only loosely called whole."]}}, "Si₃N₄": {"cell": "1.16 nm², 105 atoms before the gas, 1×1 k-points and 540 eV", "whole_molecule": {"held_by": "1 hydrogen bond between its O and the face's H", "shortest_distances_Å": {"its O to the face's H": 2.25}, "bader_charge_of_the_bound_molecule_e": -0.04, "binding_energy_eV": {"r²SCAN+rVV10": -0.55, "rev-vdW-DF2": -0.41, "optB88-vdW": -0.62, "HSE06-D3(BJ)": -0.67, "ωB97M-V": -0.6, "spread": "0.26 eV (47%)"}, "vibrations": "calculated", "desorption": {"log10_prefactor_per_second_at_250_C": 16.8, "log10_rate_constant_per_second": {"r²SCAN+rVV10": [11.6, 12.6, "at once"], "rev-vdW-DF2": ["at once", "at once", "at once"], "optB88-vdW": [10.7, 11.9, 12.7], "HSE06-D3(BJ)": [10.1, 11.4, 12.3], "ωB97M-V": [10.9, 12.1, 12.8]}}}, "fastest_reaction_by_r²SCAN+rVV10_at_250_C": {"equation": "Mo(CO)₆ → Mo(CO)₅* + CO", "sort": "loss of its CO to the gas", "lengths_at_its_top_Å": {"Mo–C, parting": 2.66, "Mo–N, forming": 2.89}, "barrier_eV": {"r²SCAN+rVV10": 1.09, "rev-vdW-DF2": 1.07, "optB88-vdW": 1.05, "HSE06-D3(BJ)": 1.16, "ωB97M-V": 1.17, "spread": "0.12 eV (11%)"}, "top_eV": {"r²SCAN+rVV10": 0.54, "rev-vdW-DF2": 0.66, "optB88-vdW": 0.43, "HSE06-D3(BJ)": 0.49, "ωB97M-V": 0.57, "spread": "0.23 eV (43%)"}, "reaction_energy_with_the_by_product_in_the_gas_eV": {"r²SCAN+rVV10": -0.04, "rev-vdW-DF2": 0.04, "optB88-vdW": -0.15, "HSE06-D3(BJ)": -0.2, "ωB97M-V": -0.19, "spread": "0.24 eV"}, "desorption_barrier_of_the_by_product_eV": {"r²SCAN+rVV10": 0.32, "rev-vdW-DF2": 0.29, "optB88-vdW": 0.37, "HSE06-D3(BJ)": 0.35, "ωB97M-V": 0.32, "spread": "0.08 eV (25%)"}, "vibrations": "calculated", "log10_prefactor_per_second_at_250_C": 12.6}, "log10_rate_of_the_fastest_reaction_per_site_per_second": {"r²SCAN+rVV10": [-7.6, -6.2, -5.2], "rev-vdW-DF2": [-9.0, -7.4, -6.2], "optB88-vdW": [-6.2, -5.1, -4.3], "HSE06-D3(BJ)": [-6.9, -5.7, -4.8], "ωB97M-V": [-7.9, -6.4, -5.4], "spread": [2.8, 2.3, 1.9]}, "other_reactions": [{"equation": "Mo(CO)₆ → MoC₆O₆(NH₂)*, with what it took from the face in brackets", "doubts": ["Some of these results are doubtful; see the notes after them."], "r²SCAN+rVV10": {"reaction_energy_eV": -0.6}, "notes_on_the_results": {"doubts": ["Its reaction energy is that of a lower form of the product, to which no way was calculated."]}}]}}, "inhibitor_on_the_clean_surfaces": {"W(110)": {"cell": "1.13 nm², 64 atoms before the gas, 3×3 k-points and 510 eV", "whole_molecule": {"held_by": "1 bond between its N and the face's W and 9 bonds between its C and the face's W", "shortest_distances_Å": {"its N to the face's W": 2.08, "its C to the face's W": 2.19}, "its_most_stretched_bond": "N–C, by 6%", "bader_charge_of_the_bound_molecule_e": -1.25, "binding_energy_eV": {"r²SCAN+rVV10": -3.34, "rev-vdW-DF2": -2.88, "optB88-vdW": -2.62, "spread": "0.72 eV (22%)"}, "vibrations": "calculated", "desorption": {"log10_prefactor_per_second_at_250_C": 18.5, "log10_rate_constant_per_second": {"r²SCAN+rVV10": [-21.6, -13.9, -8.7], "rev-vdW-DF2": [-16.1, -9.5, -5.0], "optB88-vdW": [-12.9, -6.9, -2.9], "spread": [8.7, 7.0, 5.8]}}}, "fastest_reaction_by_r²SCAN+rVV10_at_250_C": {"equation": "pyridine → C₅H₄N* + H*, by C–H scission", "doubts": ["Some of these results are doubtful; see the notes after them."], "sort": "scission of one of its C–H bonds", "lengths_at_its_top_Å": {"C–H, parting": 1.65}, "bader_charge_of_the_gas's_atoms_at_its_end_e": -1.91, "barrier_eV": {"r²SCAN+rVV10": 0.79, "rev-vdW-DF2": 0.72, "optB88-vdW": 0.75, "spread": "0.07 eV (9%)"}, "top_eV": {"r²SCAN+rVV10": -2.56, "rev-vdW-DF2": -2.16, "optB88-vdW": -1.87, "spread": "0.69 eV (27%)"}, "reaction_energy_eV": {"r²SCAN+rVV10": -3.61, "rev-vdW-DF2": -3.11, "optB88-vdW": -2.83, "spread": "0.78 eV (22%)"}, "vibrations": "calculated", "log10_prefactor_per_second_at_250_C": 13.5, "notes_on_the_results": {"doubts": ["By r²SCAN+rVV10 at 250 °C its H could return within a second, so its rate holds only if that H is carried off."]}}, "log10_rate_of_the_fastest_reaction_per_site_per_second": {"r²SCAN+rVV10": [5.2, 5.4, 5.4], "rev-vdW-DF2": [5.4, 5.4, 5.4], "optB88-vdW": [5.3, 5.4, 5.4], "spread": [0.2, 0.0, 0.0]}}, "Si₃N₄": {"cell": "1.16 nm², 105 atoms before the gas, 1×1 k-points and 510 eV", "whole_molecule": {"held_by": "1 bond between its N and the face's Si", "shortest_distances_Å": {"its N to the face's Si": 2.22}, "bader_charge_of_the_bound_molecule_e": 0.0, "binding_energy_eV": {"r²SCAN+rVV10": -0.68, "rev-vdW-DF2": -0.63, "optB88-vdW": -0.75, "HSE06-D3(BJ)": -0.72, "ωB97M-V": -0.72, "spread": "0.12 eV (18%)"}, "vibrations": "calculated", "desorption": {"log10_prefactor_per_second_at_250_C": 17.0, "log10_rate_constant_per_second": {"r²SCAN+rVV10": [10.3, 11.6, 12.4], "rev-vdW-DF2": [10.9, 12.1, 12.9], "optB88-vdW": [9.5, 10.9, 11.9], "HSE06-D3(BJ)": [9.8, 11.2, 12.1], "ωB97M-V": [9.8, 11.2, 12.1], "spread": [1.4, 1.2, 1.0]}}}, "reactions": "None was found, of the sorts that are searched."}}, "inhibitor_layers": {"W(110)": {"form": "a layer of C₅H₄N from pyridine, held by N–W and C–W bonds (pyridine → C₅H₄N* + ½ H₂)", "molecules_in_the_cell": 7, "molecules_per_nm2": 4.7, "height_Å": 5.1, "bonds_to_the_face": {"N–W": {"for_each_molecule": 1.6, "mean_Å": 2.21}, "C–W": {"for_each_molecule": 2.1, "mean_Å": 2.31}}, "share_of_the_face_hidden_from_above": 0.95, "widest_opening_from_above_Å": 1.1, "widest_opening_with_one_missing_Å": 2.1, "energy_of_adding_the_first_eV": {"r²SCAN+rVV10": -2.52, "rev-vdW-DF2": -2.24, "optB88-vdW": -2.05, "spread": "0.47 eV (19%)"}, "loss_by_H₂": {"equation": "C₅H₄N* + H₂ → pyridine + H*", "doubts": ["Some of these results are doubtful; see the notes after them."], "reaction_energy_with_the_by_product_in_the_gas_eV": {"r²SCAN+rVV10": 0.58, "rev-vdW-DF2": 0.52, "optB88-vdW": 0.58, "spread": "0.06 eV (10%)"}, "vibrations": "calculated", "notes_on_the_results": {"doubts": ["Its path passes through a minimum at -1.35 eV in r²SCAN+rVV10, and its rate includes the wait there, with another state's vibrations standing in for that minimum's.", "Its saddle is very loose, or another motion's.", "The layer is crowded, in that its weakest molecule gains 1.6 eV less than a lone one in r²SCAN+rVV10. Any one molecule's loss can relieve that, so a fast loss may only thin the layer."]}}}, "Si₃N₄": {"no_layer": "No layer was built, since by r²SCAN+rVV10 the whole molecule leaves within a second even at 100 °C, and no reaction that was found would leave a lasting product within an hour at 1 kPa and up to 400 °C."}}, "precursor_on_a_full_layer": {"W(110)": {"cell": "1.48 nm², with 154 atoms in the slab and its layer, 2×2 k-points and a cutoff of 540 eV", "not_searched": ["The products of scission of its Mo–CO bond didn't keep their bonds as DFT relaxed them."], "whole_molecule": {"held_by": "no bond or hydrogen bond, going by distances", "shortest_distances_Å": {"its O to an inhibitor's H": 2.46}, "height_of_its_Mo_above_the_undisturbed_layer's_highest_heavy_atom_Å": 3.1, "bader_charge_of_the_bound_molecule_e": -0.07, "binding_energy_eV": {"r²SCAN+rVV10": -0.44, "rev-vdW-DF2": -0.33, "optB88-vdW": -0.54, "spread": "0.21 eV (48%)"}, "vibrations": "estimated", "desorption": {"log10_rate_constant_per_second": {"r²SCAN+rVV10": [12.5, "at once", "at once"], "rev-vdW-DF2": ["at once", "at once", "at once"], "optB88-vdW": [11.3, 12.3, 12.9]}}}, "fastest_reaction_by_r²SCAN+rVV10_at_250_C": {"equation": "[C₅H₄N]* + Mo(CO)₆ → [C₅H₄N]Mo(CO)₅* + CO, where the inhibitor's group is in square brackets", "doubts": ["Its way in between the inhibitors wasn't followed all the way from the gas, and may have a higher point."], "sort": "an attack at a lone pair of the inhibitor's N", "lengths_at_its_top_Å": {"Mo–C, parting": 2.83, "Mo–N, forming": 2.89}, "barrier_eV": {"r²SCAN+rVV10": 2.89, "rev-vdW-DF2": 3.03, "optB88-vdW": 3.23, "spread": "0.34 eV (12%)"}, "top_eV": {"r²SCAN+rVV10": 2.45, "rev-vdW-DF2": 2.7, "optB88-vdW": 2.69, "spread": "0.25 eV (10%)"}, "reaction_energy_with_the_by_product_in_the_gas_eV": {"r²SCAN+rVV10": 1.68, "rev-vdW-DF2": 1.94, "optB88-vdW": 1.98, "spread": "0.30 eV (18%)"}, "desorption_barrier_of_the_by_product_eV": {"r²SCAN+rVV10": 0.13, "rev-vdW-DF2": 0.11, "optB88-vdW": 0.16, "spread": "0.05 eV (38%)"}, "vibrations": "estimated", "log10_prefactor_per_second_at_250_C": 11.2}, "log10_rate_of_the_fastest_reaction_per_site_per_second": {"r²SCAN+rVV10": [-30.4, -24.9, -21.0], "rev-vdW-DF2": [-33.4, -27.3, -23.1], "optB88-vdW": [-33.2, -27.2, -23.0], "spread": [3.0, 2.4, 2.1]}}}, "precursor_on_a_layer_with_one_molecule_missing": {"W(110)": {"cell": "1.48 nm², with 144 atoms in the slab and its layer, 2×2 k-points and a cutoff of 540 eV", "doubts": ["Some of these results are doubtful; see the notes after them."], "whole_molecule": {"held_by": "no bond or hydrogen bond, going by distances", "shortest_distances_Å": {"its O to an inhibitor's H": 2.57}, "height_of_its_Mo_above_the_undisturbed_layer's_highest_heavy_atom_Å": 2.5, "bader_charge_of_the_bound_molecule_e": -0.07, "binding_energy_eV": {"r²SCAN+rVV10": -0.62, "rev-vdW-DF2": -0.48, "optB88-vdW": -0.71, "spread": "0.23 eV (37%)"}, "vibrations": "estimated", "desorption": {"log10_prefactor_per_second_at_250_C": 16.4, "log10_rate_constant_per_second": {"r²SCAN+rVV10": [10.3, 11.5, 12.3], "rev-vdW-DF2": [12.0, 12.8, "at once"], "optB88-vdW": [9.3, 10.7, 11.6], "spread": [2.7, 2.1, null]}}}, "fastest_reaction_by_r²SCAN+rVV10_at_250_C": {"doubts": ["Its top is a structure with the precursor's bonds to the surface held as at the start of the learned potential's path, which was the highest point on its way in.", "Some of these results are doubtful; see the notes after them."], "sort": "scission of its Mo–CO bond", "vibrations": "estimated", "log10_prefactor_per_second_at_250_C": 10.1, "notes_on_the_results": {"doubts": ["A constrained structure stands in for its transition state, so its rate is rough.", "The search took the layer to a lower form. Relaxed alone in r²SCAN+rVV10, it lies 0.26 eV lower for the reaction's top and 0.26 eV lower for the products on the surface, and those energies count from it. No barrier to the layer's change was calculated.", "The search moved inhibitors by up to 2.1 Å across the face, and the energies include that. No barrier to those moves was calculated, so the layer may block more than this shows.", "Other bonds changed too, or an inhibitor was pushed up, and the energies include that."]}}, "notes_on_the_results": {"doubts": ["The search took the layer to a lower form. Relaxed alone in r²SCAN+rVV10, it lies 0.28 eV lower for the bound precursor, and that energy counts from it. No barrier to the layer's change was calculated."]}}}, "comparison": {"about": "These are calculated steps on ideal slabs, and no forecast of whether or where a film grows, even where the methods agree. A rule that we built on such steps called 22 of 50 published cases of selective deposition rightly (44%), where always saying “no selectivity” gets 25. What follows comes from the same states as the rates above. The precursor's uptake is how often an empty site gains it for at least a second. Where the bound molecule stays that long, every collision is assumed to count, less any that a calculated saddle before that state turns back. Otherwise it's the collisions times the chance of its likeliest reaction that leaves its central atom there. It has a range where a product can fall back or carry that atom off, or where the whole molecule, if it ignored its neighbours, would fill most sites but leaves within a second, as the further step that uses that state up takes a second or no time. Where r²SCAN+rVV10 has a by-product leave within that second, its calculated exit is the further step, and gives no range. By our own criterion the inhibitor stays where a lone molecule takes the layer's form within 100 s at 100 Pa, and then can't return to the gas within a second. A form that loses an H to a metal, or an acidic one to a bare metallic nitride's N or a metal's adsorbed O (whose hop to the metal is assumed), stays instead unless it's over 0.2 eV uphill in free energy, with that H adsorbed or gone as H₂ at 0.1 Pa, and always where we lack the H's energy. The layer is then taken to be complete, unless heat removes one of its molecules, or takes one over the top of a scission on a metal (other than a β hydrogen's), within a second, which may only thin it, and the precursor then has no rate. Nor has it where a form that wouldn't last crosses such a top, or loses one of two fragments other than H, sooner than it returns to the gas. Otherwise, where no form stays the surface is taken to be clean, though a few molecules may still break there, and where only another form does, whose layer wasn't calculated, the precursor has no rate. A layer is full by our own cut-off on what a further molecule gains, and a missing molecule's site is as it was before the inhibitor came. Further bonds, cross-links and reactions of a molecule's leftover ligands are left out, and only a few sorts of loss were searched. A form that has given off a by-product is assumed not to return, though on a hydroxylated oxide it might, by taking a neighbouring OH's proton.", "the_inhibitor's_fate": {"W(110)": {"note": "These leave out its decomposition, which has no calculated rate.", "r²SCAN+rVV10": ["stays unless it decomposes", "stays unless it decomposes", "stays unless it decomposes"], "rev-vdW-DF2": ["stays unless it decomposes", "stays unless it decomposes", "stays unless it decomposes"], "optB88-vdW": ["stays unless it decomposes", "stays unless it decomposes", "stays unless it decomposes"]}, "Si₃N₄": {"r²SCAN+rVV10": ["doesn't stay", "doesn't stay", "doesn't stay"], "rev-vdW-DF2": ["doesn't stay", "doesn't stay", "doesn't stay"], "optB88-vdW": ["doesn't stay", "doesn't stay", "doesn't stay"], "HSE06-D3(BJ)": ["doesn't stay", "doesn't stay", "doesn't stay"], "ωB97M-V": ["doesn't stay", "doesn't stay", "doesn't stay"]}}, "log10_of_the_precursor's_uptake_on_W(110)_over_that_on_Si₃N₄": {"without the inhibitor": {"r²SCAN+rVV10": [11.8, 10.3, 9.3], "rev-vdW-DF2": [13.2, 11.5, 10.3], "optB88-vdW": [10.4, 9.2, 8.4], "spread": [2.8, 2.3, 1.9]}}, "at_250_C": {"the inhibitor": "By r²SCAN+rVV10, on W(110) the inhibitor stays unless it decomposes, and on Si₃N₄ it doesn't stay. On W(110) H₂ removes a better-held molecule of the layer in very roughly 10^1 s (C₅H₄N* + H₂ → pyridine + H*, +0.6 eV), which may only thin it, as it's crowded. What that leaves can differ from the calculated gap. On W(110) no rate is given for the layer's loss by heat.", "without the inhibitor": "By r²SCAN+rVV10, on W(110) the precursor binds by 5.5 eV and stays, and is assumed to be taken up at every collision, which is an upper limit, as any barrier on its way in is left out. On W(110) its bound state already has a bond far longer than in the gas, and so is partly reacted. On Si₃N₄ the precursor is taken up by reacting (Mo(CO)₆ → Mo(CO)₅* + CO), at about 10^-6 s⁻¹. Its calculated uptake is at least tenfold faster on W(110) by all 3 methods."}}, "run_times": {"about": "Measured hours of all the calculations that this pair draws on, most of which other records share. A card is a GPU.", "programs": ["dft", "dft", "PET-MAD-S 1.6.0", "simple-dftd3 1.7"], "r²SCAN+rVV10": {"core_hours": 930.8, "card_hours": 0.87}, "rev-vdW-DF2": {"core_hours": 169.24}, "optB88-vdW": {"core_hours": 190.0}, "HSE06-D3(BJ)": {"core_hours": 0.07, "card_hours": 0.05}, "ωB97M-V": {"core_hours": 0.17, "card_hours": 0.09}, "searches, and other runs": {"core_hours": 333.22, "card_hours": 0.16}}}